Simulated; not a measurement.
{"property": "formation energy and charge levels of a defect in a 2D semiconductor or insulator", "host": "monolayer GeS (puckered)", "formula": "GeS", "defect": "an adatom of H", "symbol": "H_ad", "series": ["Adatoms on monolayer GeS, with what is put in changing", "Monolayers with H as an adatom, with the host changing"], "method": "Plane-wave PAW DFT in our DFT code, on a free-standing monolayer that repeats only in its plane, with no symmetry and no vibrations. r²SCAN+rVV10 made 118 rough relaxations in a cell of 48 sites at one k-point, from different sites, remade bonds, random moves and net spins, and from the lowest neutral shapes among 120 relaxations in the learned potential PET-MAD and in another. r²SCAN+rVV10 relaxed the lowest few at each charge in the main cell of 100 sites at Γ, and HSE06, which has no dispersion here, relaxed the lowest few of those, and each charge's shape at the next. r²SCAN+rVV10 also tried HSE06's lowest. rev-vdW-DF2 relaxed only r²SCAN+rVV10's lowest, or failing that HSE06's. Each of these three functionals has its own lattice, which is held. Forces were brought under 0.025 eV/Å. The charges from −2 to +2 were tried. The screened hybrid is a single point on HSE06's structure. It is r²SCAN with a share of exact exchange that follows the sheet's calculated screening, from 12% at short range to 100% at long range. Spin–orbit coupling is only in the values that name it, which are single points with any moment along the normal. Each listed charge's lowest state in the main cell was tested by our DFT code's search for lower electronic states. A charged cell is corrected to a lone defect by our own form of the dielectric-slab correction (after Komsa and others, Phys. Rev. X 4, 031044), with r²SCAN+rVV10's static polarisabilities and the far atoms' potentials.", "lab_check_and_known_error": "This kind missed its lab check for levels, sites and ionisation energies, and passed it for the type of doping. The levels were measured by tunnelling in Mo and W dichalcogenides on substrates, while these sheets are free, and are themselves uncertain by 0.1 to 0.35 eV. With spin–orbit shifts added, HSE06's one-electron levels missed 21 measured depths by 0.30 eV on average (14% of the gap, against a mark of 10%), mostly by being shallower, and ordered 87% of clearly different pairs rightly. Its charge transition levels missed 12 by 0.29 eV (15%), the screened hybrid's by 0.27 (14%), and both ordered only 55% rightly. HSE06 had the measured type of doping in 24 of 26 cases, and the site, shape or spin in 10 of 14, some of them measured on thicker crystals, and two hosts' ionisation energies missed by 3% on average. Before doubtful measurements were set aside those were 25 of 29, 10 of 15 and, for three hosts, 6%. No formation energy was checked against a measurement. In r²SCAN+rVV10, and mostly in Mo and W dichalcogenides, a cell about twice as large moved formation energies and levels by 0.02 eV on average (under 1% of the mean energy or gap), though a shallow carrier's can move by 0.2. In that functional VASP repeated 49 formation energies to 0.02 eV on average (0.7% of their mean size), and 99 levels to under 0.01 eV (0.3% of the gap). In 59 cases from across this kind, a search with three times the starts found an HSE06 state that was over 0.1 eV lower (4% of a typical gap) at 10 of 195 charges, by up to 0.85 eV, though at none in a Mo or W dichalcogenide.", "definitions": "A defect counts as named while its guests stay near their sites and no other atom leaves its own by most of a bond. Other defects of the same atoms, such as swaps, weren't searched in full. Charge transition levels are thermodynamic, between the lowest shapes and spins found at each charge, and include the weakly screened energy of charging a sheet in vacuum. Of the band gaps, only the screened hybrid's and G₀W₀'s have that energy too, so a level just beyond another method's edge (a negative depth) can be inside a free sheet's gap. The screened hybrid's depths can be a few tenths of an eV too large, as its gap is mostly wider than G₀W₀'s and lacks spin–orbit coupling. A substrate or a dielectric would narrow the gap, and make donors and acceptors shallower. A carrier spreads over the cell if its mean weight on the outer half of the atoms is over 60% of that on all. A charge that is only such a carrier isn't counted, and a method that doesn't hold a charge has no value for its levels. A defect that is positive at mid-gap acts as a donor, and one that is negative as an acceptor, while a neutral one may still be a deep trap. There two charges are given where a level lies within 0.1 eV, and a neutral defect's spread carrier counts as given up. The screening length is 2π times the in-plane polarisability. One-electron levels are Kohn–Sham eigenvalues above that method's valence band, aligned by the far atoms with no charge correction. They're among the ten bands on either side of the last filled one, less those that spread over the cell. Without spin or spin–orbit coupling each holds two electrons. HSE06's solid reservoirs have r²SCAN+rVV10's cells, which are scaled to its own minimum unless they hold layers, chains or molecules. In a limit that is rich in one of the host's elements, the monolayer sets the other's, and no further compound is considered. A method in which the monolayer is unstable against its elements has no such limits. Heights count from the bent sheet, and nearest atoms are in Å from the defect's middle, with z along the normal. Moments are Hirshfeld's. A small v is a vacancy.", "notes": ["H_ad(0) is counted, in r²SCAN+rVV10 and the runs that start from it, with another shape. There: One H lies 1.56 Å beyond the sheet's outer plane of atoms, in line with a site of Ge along the normal, with 1 Ge at 1.58 Å.", "At the charge +2, r²SCAN+rVV10 didn't hold a further hole at the defect.", "In r²SCAN+rVV10 the level to the charge -2 lies well inside the conduction band, and isn't listed."], "host_values": {"lattice_constants_Å": {"HSE06": [3.543, 4.653], "r²SCAN+rVV10": [3.533, 4.606], "rev-vdW-DF2": [3.67, 4.376]}, "bonds_in_HSE06_Å": {"Ge–S": [2.4, 2.41]}, "band_gap_eV": {"HSE06": 2.46, "screened hybrid": 3.46, "r²SCAN+rVV10": 1.98, "rev-vdW-DF2": 1.65, "r²SCAN+rVV10 with spin–orbit coupling": 1.96, "G₀W₀ from r²SCAN, on HSE06's structure": 3.44}, "valence_band_from_the_vacuum_eV": {"HSE06": -5.59, "screened hybrid": -6.14, "r²SCAN+rVV10": -5.34, "rev-vdW-DF2": -5.16, "r²SCAN+rVV10 with spin–orbit coupling": -5.34}, "static_screening_length_in_r²SCAN+rVV10_Å": 34.8, "carriers_trapped_by_the_perfect_sheet": {"about": "In the same cells and methods, the sheet with no defect was searched for a pair of holes or of electrons that traps itself, from joined atoms and broken bonds, and in HSE06 for a single carrier, from a few distortions. A positive depth means that they are lower trapped than in the band, and a negative one that the state is metastable. No barrier to trapping was calculated, and none of this was checked against a measurement.", "states": [{"carriers": "an electron", "structure_in_HSE06": "No bond is made or broken. The sheet bends by 0.1 Å across the cell. The largest moment is 0.28 μB, on Ge.", "transition": "(0/-1)", "below_the_conduction_band_eV": {"HSE06": -0.33, "screened hybrid": 0.19}}, {"carriers": "two electrons", "structure_in_HSE06": "One S lies 0.87 Å outwards and 0.64 Å sideways from a site of S, with 2 Ge at 2.31 Å. From it, that site's other neighbours are 1 Ge at 3.06 Å. Of the host's atoms, these have drawn apart: Ge–S from 2.41 to 3.12 Å and Ge–S from 2.41 to 3.13 Å. The sheet bends by 0.4 Å across the cell.", "transition": "(0/-2)", "below_the_conduction_band_eV": {"HSE06": -0.29, "screened hybrid": 0.2, "r²SCAN+rVV10": -0.5}}, {"carriers": "a hole", "structure_in_HSE06": "No bond is made or broken. The sheet bends by 0.2 Å across the cell. The largest moment is 0.40 μB, on Ge.", "transition": "(+1/0)", "above_the_valence_band_eV": {"HSE06": -0.45, "screened hybrid": 0.01}}, {"carriers": "two holes", "structure_in_HSE06": "One S lies 0.40 Å outwards and 1.13 Å sideways from a site of S, with 3 Ge at 2.27, 2.50 and 2.58 Å. From it, that site's other neighbours are 1 Ge at 4.03 Å. The sheet bends by 0.5 Å across the cell.", "transition": "(+2/0)", "above_the_valence_band_eV": {"HSE06": -0.61, "screened hybrid": -0.24, "r²SCAN+rVV10": -0.97}}]}, "formation_energy_eV_per_formula_unit": {"HSE06": -0.44, "r²SCAN+rVV10": -0.32, "rev-vdW-DF2": -0.46}}, "formation_energy_when_neutral_eV": {"caution": "Some of these results are doubtful; see the notes after them.", "from H₂ gas": {"HSE06": 1.23, "r²SCAN+rVV10": 1.14, "rev-vdW-DF2": 1.17}, "notes_on_the_results": {"caution": ["At the charge 0, r²SCAN+rVV10 has another shape or spin than HSE06, and rev-vdW-DF2 starts from that."]}}, "energy_released_as_the_free_neutral_atom_joins_the_sheet_eV": {"HSE06": 1.04, "r²SCAN+rVV10": 1.2, "rev-vdW-DF2": 1.26}, "charge_with_the_Fermi_level_at_mid_gap": {"HSE06": "+1", "screened hybrid": "+1", "r²SCAN+rVV10": "+1", "rev-vdW-DF2": "+1"}, "charges_stable_within_the_gap": {"HSE06": [1, -1], "screened hybrid": [1, -1]}, "charge_transition_levels": [{"transition": "(+1/0)", "from_the_vacuum_eV": {"HSE06": -3.92, "screened hybrid": -4.03, "r²SCAN+rVV10": -4.1, "rev-vdW-DF2": -4.15, "r²SCAN+rVV10 with spin–orbit coupling": -4.1}, "above_the_valence_band_eV": {"HSE06": 1.67, "screened hybrid": 2.11, "r²SCAN+rVV10": 1.24, "rev-vdW-DF2": 1.01, "r²SCAN+rVV10 with spin–orbit coupling": 1.24}, "below_the_conduction_band_eV": {"HSE06": 0.79, "screened hybrid": 1.35, "r²SCAN+rVV10": 0.74, "rev-vdW-DF2": 0.65, "r²SCAN+rVV10 with spin–orbit coupling": 0.72}, "notes_on_the_results": {"caution": ["At the charge 0, r²SCAN+rVV10 has another shape or spin than HSE06, and rev-vdW-DF2 starts from that. In HSE06 the charge 0 is never the lowest (negative U)."]}}, {"transition": "(0/-1)", "from_the_vacuum_eV": {"HSE06": -4.39, "screened hybrid": -4.43, "r²SCAN+rVV10": -4.32, "rev-vdW-DF2": -4.29, "r²SCAN+rVV10 with spin–orbit coupling": -4.32}, "above_the_valence_band_eV": {"HSE06": 1.2, "screened hybrid": 1.71, "r²SCAN+rVV10": 1.02, "rev-vdW-DF2": 0.86, "r²SCAN+rVV10 with spin–orbit coupling": 1.02}, "below_the_conduction_band_eV": {"HSE06": 1.26, "screened hybrid": 1.75, "r²SCAN+rVV10": 0.96, "rev-vdW-DF2": 0.79, "r²SCAN+rVV10 with spin–orbit coupling": 0.94}, "notes_on_the_results": {"caution": ["At the charge 0, r²SCAN+rVV10 has another shape or spin than HSE06, and rev-vdW-DF2 starts from that. In HSE06 the charge 0 is never the lowest (negative U)."]}}, {"transition": "(+1/-1)", "from_the_vacuum_eV": {"HSE06": -4.16, "screened hybrid": -4.23, "r²SCAN+rVV10": -4.21, "rev-vdW-DF2": -4.22, "r²SCAN+rVV10 with spin–orbit coupling": -4.21}, "above_the_valence_band_eV": {"HSE06": 1.44, "screened hybrid": 1.91, "r²SCAN+rVV10": 1.13, "rev-vdW-DF2": 0.94, "r²SCAN+rVV10 with spin–orbit coupling": 1.13}, "below_the_conduction_band_eV": {"HSE06": 1.02, "screened hybrid": 1.55, "r²SCAN+rVV10": 0.85, "rev-vdW-DF2": 0.72, "r²SCAN+rVV10 with spin–orbit coupling": 0.83}}], "agreement_of_the_methods": "HSE06, r²SCAN+rVV10 and rev-vdW-DF2 agree on the sign of the formation energy from the elements, and span 0.09 eV, or 7% of the largest. HSE06, screened hybrid, r²SCAN+rVV10 and rev-vdW-DF2 agree on its charge at mid-gap. From the vacuum, the 4 functionals' (+1/0) levels span 0.23 eV, or 9% of HSE06's gap. From the vacuum, the 4 functionals' (0/-1) levels span 0.14 eV, or 6% of HSE06's gap. From the vacuum, the 4 functionals' (+1/-1) levels span 0.07 eV, or 3% of HSE06's gap.", "states": [{"charge": 1, "method": "HSE06", "net_spin_μB": 0, "structure": "One H lies 0.84 Å beyond the sheet's outer plane of atoms, in line with a site of S on the sheet's far side along the normal, with 1 Ge at 1.52 Å.", "Bader_charges_e": ["H -0.26"], "one_electron_levels_in_the_gap_eV": {"HSE06": [], "r²SCAN+rVV10 with spin–orbit coupling": []}, "charge_correction_eV": 0.67, "nearest_atoms": ["H 0.00 0.00 2.04", "Ge 0.00 -0.95 0.86", "S 1.78 -2.29 0.95", "S -1.79 -2.28 0.96", "S 1.77 2.34 0.95", "S -1.78 2.34 0.95", "S 0.00 0.04 -1.14", "Ge 3.59 -0.59 1.23"]}, {"charge": 0, "method": "HSE06", "net_spin_μB": 1, "structure": "One H lies 0.57 Å beyond the sheet's outer plane of atoms, in line with a site of S on the sheet's far side along the normal, with 1 Ge at 1.54 Å. The sheet bends by 0.1 Å across the cell.", "largest_moments_μB": ["Ge 0.24", "S 0.18", "S 0.15", "S 0.09", "Ge 0.06"], "Bader_charges_e": ["H -0.30"], "one_electron_levels_in_the_gap_eV": {"HSE06": ["1.00: up, filled, 52% on S, 46% on Ge", "2.00: down, empty, 51% on Ge, 47% on S"], "r²SCAN+rVV10 with spin–orbit coupling": ["0.61: filled", "1.43: empty"]}, "nearest_atoms": ["H 0.00 0.00 1.76", "Ge -0.02 -1.00 0.59", "S 1.90 -2.22 0.98", "S -1.86 -2.42 1.22", "S -1.67 2.50 0.95", "S 0.13 0.42 -1.35", "S 1.87 2.52 0.92", "Ge -3.53 -0.66 1.38", "Ge 3.61 -0.50 1.21"], "next_states_found": [{"higher_by_eV": {"HSE06": 0.02}, "net_spin_μB": 1, "structure": "One H lies 1.58 Å beyond the sheet's outer plane of atoms, in line with a site of Ge along the normal, with 1 Ge at 1.59 Å."}, {"higher_by_eV": {"HSE06": 0.11}, "net_spin_μB": 1, "structure": "One H lies 0.79 Å beyond the sheet's outer plane of atoms, leaning from its nearest atom, with 1 Ge at 1.58 Å."}]}, {"charge": -1, "method": "HSE06", "net_spin_μB": 0, "structure": "One H lies 0.35 Å beyond the sheet's outer plane of atoms, bridging two atoms, with 2 Ge at 1.79 Å. Of the host's atoms, these have drawn apart: Ge–S from 2.41 to 2.87 Å and Ge–S from 2.41 to 2.88 Å. The sheet bends by 0.4 Å across the cell.", "Bader_charges_e": ["H -0.41"], "one_electron_levels_in_the_gap_eV": {"HSE06": ["0.14: filled, 48% on S, 46% on Ge, 6% on H"], "r²SCAN+rVV10 with spin–orbit coupling": ["0.18 (×2): filled"]}, "charge_correction_eV": 0.64, "nearest_atoms": ["H 0.00 0.00 2.03", "Ge 1.55 -0.86 1.86", "Ge -1.55 -0.87 1.86", "S 0.00 2.50 1.28", "S 0.00 -2.64 1.43", "S 1.70 -0.09 -0.42", "S -1.70 -0.09 -0.42", "Ge 0.00 1.50 -0.92"], "next_states_found": [{"higher_by_eV": {"HSE06": 0.1}, "net_spin_μB": 0, "structure": "One Ge lies 0.87 Å outwards and 0.63 Å sideways from a site of Ge, with 1 H at 1.61 Å and 2 S at 2.44 Å. From it, that site's other neighbours are 1 S at 3.55 Å. One H lies 1.96 Å beyond the sheet's outer plane of atoms, leaning from its nearest atom, with 1 Ge at 1.61 Å. The sheet bends by 0.2 Å across the cell."}, {"higher_by_eV": {"HSE06": 0.14}, "net_spin_μB": 0, "structure": "One Ge lies 1.17 Å inwards and 0.44 Å sideways from a site of Ge, with 1 H at 1.55 Å, 2 S at 2.32 and 2.35 Å and 1 Ge at 2.60 Å. From it, that site's other neighbours are 1 S at 2.94 Å. One H lies 0.07 Å outwards and 0.61 Å sideways from a site of Ge, with 1 Ge at 1.55 Å. Of the host's atoms, these have drawn apart: Ge–S from 2.41 to 2.93 Å. The sheet bends by 0.4 Å across the cell."}]}], "lowest_neutral_shapes_of_the_search": [{"method": "r²SCAN+rVV10, roughly, in the small cell", "above_the_lowest_eV": 0.0, "net_spin_μB": 1, "structure": "One H lies 1.57 Å beyond the sheet's outer plane of atoms, in line with a site of Ge along the normal, with 1 Ge at 1.59 Å."}, {"method": "r²SCAN+rVV10, roughly, in the small cell", "above_the_lowest_eV": 0.04, "net_spin_μB": 1, "structure": "One H lies 0.60 Å beyond the sheet's outer plane of atoms, in line with a site of S on the sheet's far side along the normal, with 1 Ge at 1.54 Å."}, {"method": "r²SCAN+rVV10, roughly, in the small cell", "above_the_lowest_eV": 0.22, "net_spin_μB": 1, "structure": "One H lies 0.44 Å beyond the sheet's outer plane of atoms, bridging two atoms, with 2 Ge at 1.83 Å."}, {"method": "r²SCAN+rVV10, roughly, in the small cell", "above_the_lowest_eV": 0.31, "net_spin_μB": 1, "structure": "One H lies 1.37 Å beyond the sheet's outer plane of atoms, in line with a site of S along the normal, with 1 S at 1.36 Å. Of the host's atoms, these have drawn apart: Ge–S from 2.41 to 3.23 Å."}], "run_times": ["r²SCAN+rVV10 single point in our DFT code (48 atoms): 17 s on 4 vCPUs (AMD EPYC).", "r²SCAN+rVV10 rough relaxations of the search, up to eight in turn, in our DFT code, 22 runs (49 atoms): 49 to 3,918 s each on 4 vCPUs (AMD EPYC, Intel Xeon).", "relaxations with a learned potential, and not DFT (49 atoms): 8 s on one shared H100.", "relaxations with the learned potential PET-MAD, and not DFT (49 atoms): 91 s on 16 vCPUs (AMD EPYC).", "r²SCAN+rVV10 single point in our DFT code, 5 runs (100 to 101 atoms): 31 to 99 s each on 16 vCPUs (AMD EPYC, Intel Xeon).", "r²SCAN+rVV10 relaxation in our DFT code, 12 runs (101 atoms): 62 to 920 s each on 16 vCPUs (AMD EPYC, Intel Xeon).", "HSE06 single point in our DFT code (100 atoms): 12 s on one H200.", "HSE06 relaxation in our DFT code, 9 runs (101 atoms): 12 to 37 s each on one H200.", "HSE06 search for a lower electronic state in our DFT code, 3 runs (101 atoms): 30 to 38 s each on one H200.", "r²SCAN+rVV10 search for a lower electronic state in our DFT code, 5 runs (101 atoms): 88 to 195 s each on 16 vCPUs (AMD EPYC).", "screened hybrid single point in our DFT code (100 atoms): 31 s on one H200.", "screened hybrid single point with a search for a lower electronic state in our DFT code, 3 runs (101 atoms): 44 to 95 s each on one H200.", "rev-vdW-DF2 single point in our DFT code (100 atoms): 22 s on 16 vCPUs (AMD EPYC).", "rev-vdW-DF2 relaxation with a search for a lower electronic state in our DFT code, 3 runs (101 atoms): 67 to 187 s each on 16 vCPUs (AMD EPYC).", "r²SCAN+rVV10 spin–orbit single point in our DFT code (100 atoms): 10 s on one H200.", "r²SCAN+rVV10 spin–orbit single point with a search for a lower electronic state in our DFT code, 3 runs (101 atoms): 10 to 26 s each on one H200.", "HSE06 search for a lower electronic state in our DFT code (101 atoms): 1,097 s on 16 vCPUs (AMD EPYC).", "HSE06 search for a lower electronic state in our DFT code, in which at least one calculation stopped for want of memory (101 atoms): 1,061 s on 16 vCPUs (AMD EPYC).", "HSE06 search for a lower electronic state in our DFT code (101 atoms): 45 s on one H100."]}